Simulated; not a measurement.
{"material": "amorphous B₂Ca₂O₅ on monolayer WSe₂", "family": "amorphous insulators on monolayer channels", "design": {"channel": "WSe2", "host": "B", "guest": "Ca", "share": 0.5, "nitrogen": 0}, "what": "one periodic stack of amorphous B₂Ca₂O₅ and monolayer WSe₂, with two interfaces", "formula": "Ca32W12B32H8O84Se24", "method": "A stack is periodic, with one perfect trigonal prismatic sheet of 12 formula units between the two faces of a film of the insulator. The film was melted and quenched alone by the learned potential PET-MAD, with every mass set to 25 u, and four hydrogens on each face, which extra anions balance (two H₂O in an oxide). Restraints kept it within 21 Å, the anions apart, and each hydrogen on an anion near its face. That potential, with D3's dispersion, laid the sheet on the film and set the stack's height. Then r²SCAN+rVV10 relaxed its atoms for up to about eight steps at Γ, and r²SCAN at one other k-point lined up the sheet and the film's middle by the potentials at their atoms. The insulator's edges are medians over 6 cells of the glass alone, which PET-MAD quenched and r²SCAN relaxed. They are from PBE0 with 1/ε∞ of exact exchange, in one snapshot of PET-MAD's zero-point and 300 K vibrations. The sheet is cut from the 2H crystal, as r²SCAN+rVV10 relaxes that. Its edges are the free sheet's in HSE06, each moved as spin–orbit coupling moves r²SCAN's. The code is our DFT code, but for the crystal, the spin–orbit shifts and the glass's ε∞, which are VASP's.", "check_against_measurements": {"summary": "This method failed its check, against 20 barriers for holes by photoemission on MoS₂ and WS₂ of one or more layers. A change of insulator was 1.31 eV off (root mean square), where 0.5 was allowed and predicting no change gives 1.28. The values were 1.0 eV off, and the worst, one each of TiO₂ and ZnO, 2.5 eV. Three changes of channel on silica were 0.95 eV off, against 0.57. Six conduction edges by internal photoemission were from 0.4 eV too low to 1.4 eV too high. These figures are from before hydrogen was tethered to the anions in the melt. The channel's gap, which the barrier for electrons subtracts, is unchecked, as are the density, the permittivity and the bonds.", "properties": {}}, "caveats": ["The barriers rest on the dipoles of the film's faces, which the potential and the assumed amount of hydrogen set, and the standard errors leave that out. The potential feels no long-range field, and nothing keeps a film unpolarised. So a stack's barriers are for the film's middle, between faces whose own can differ by 2 eV. An insulator that is grown on a sheet may meet it quite differently, and its screening of the sheet's gap isn't included.", "A stack has a gap if r²SCAN gives it over 0.3 eV at its one k-point. The others are averaged in, and the mean is unsound if they are the majority.", "By our own rule, a cell is partly crystallised if its cations' strongest Bragg peak is over half a perfect crystal's. Glassy ones have 0.15 to 0.4 of it, and some lie between.", "The hybrid's gaps of these glasses can miss those of real films by about 2 eV either way. Silica's is 9.9 eV against a measured 8.9 (Afanas'ev and Stesmans, 2000).", "The quick quench leaves defects in some films, such as molecules of water, or silicon with under four anions."], "this_stack": {"electron_barrier_ev": 2.912, "hole_barrier_ev": 2.57, "r2scan_gap_at_one_k_point_ev": 2.095}, "mean_of_all_stacks": {"electron_barrier_ev": 2.714, "hole_barrier_ev": 2.768, "percent_with_a_gap": 100.0}, "partly_crystallised": false, "strongest_bragg_peak_of_the_cations": 0.108, "closest_pair_across_without_hydrogen": {"atoms": "Se–B", "angstrom": 2.93}, "hydrogens_on_no_anion": 0, "oxygens_with_two_or_more_hydrogens": 2, "quench_ps": 15.3, "structure_from_learned_potential": {"lattice_angstrom": [[11.424, 0.0, 0.0], [-5.712, 9.894, 0.0], [0.0, 0.0, 27.283]], "sites_fractional": [["W", 0.1687, 0.6718, 0.0641], ["Se", 0.8365, 0.3393, 0.0033], ["Se", 0.835, 0.3391, 0.1256], ["W", 0.336, 0.0056, 0.0643], ["Se", 0.0029, 0.6713, 0.0027], ["Se", 0.0027, 0.6729, 0.1252], ["W", 0.1693, 0.1725, 0.0651], ["Se", 0.8355, 0.8389, 0.0031], ["Se", 0.8359, 0.8382, 0.1232], ["W", 0.3363, 0.5066, 0.065], ["Se", 0.0024, 0.1728, 0.0042], ["Se", 0.0008, 0.1712, 0.1258], ["W", 0.502, 0.8385, 0.0642], ["Se", 0.1694, 0.5045, 0.0035], ["Se", 0.1693, 0.5068, 0.1257], ["W", 0.5037, 0.3396, 0.065], ["Se", 0.1699, 0.0071, 0.0034], ["Se", 0.1684, 0.0042, 0.1251], ["W", 0.6677, 0.6712, 0.0639], ["Se", 0.3367, 0.3395, 0.0049], ["Se", 0.3364, 0.3395, 0.126], ["W", 0.8341, 0.0058, 0.0642], ["Se", 0.5012, 0.6714, 0.003], ["Se", 0.5036, 0.6734, 0.1256], ["W", 0.6688, 0.1726, 0.0643], ["Se", 0.3356, 0.8388, 0.0031], ["Se", 0.3353, 0.8384, 0.125], ["W", 0.8363, 0.506, 0.0644], ["Se", 0.5025, 0.1731, 0.0034], ["Se", 0.5022, 0.172, 0.1253], ["W", 0.0032, 0.8379, 0.0636], ["Se", 0.6692, 0.505, 0.0036], ["Se", 0.6703, 0.5071, 0.1257], ["W", 0.0022, 0.3397, 0.0649], ["Se", 0.6684, 0.0059, 0.003], ["Se", 0.6676, 0.0054, 0.1252], ["O", 0.1171, 0.9717, 0.6748], ["Ca", 0.0248, 0.8458, 0.2929], ["Ca", 0.0446, 0.1225, 0.7448], ["O", 0.1396, 0.5149, 0.3615], ["B", 0.4139, 0.762, 0.4304], ["B", 0.4898, 0.5178, 0.6929], ["O", 0.8271, 0.7476, 0.3463], ["O", 0.0181, 0.3824, 0.8393], ["O", 0.957, 0.8971, 0.7404], ["Ca", 0.3316, 0.01, 0.4225], ["B", 0.2593, 0.2617, 0.4285], ["Ca", 0.5872, 0.0034, 0.6425], ["Ca", 0.7799, 0.8544, 0.682], ["O", 0.2273, 0.1682, 0.8021], ["B", 0.1658, 0.6314, 0.621], ["B", 0.9503, 0.0963, 0.3418], ["O", 0.8891, 0.075, 0.6891], ["O", 0.2893, 0.3716, 0.292], ["B", 0.333, 0.1603, 0.7856], ["O", 0.0322, 0.4722, 0.439], ["Ca", 0.4235, 0.1615, 0.6022], ["O", 0.0232, 0.5459, 0.616], ["Ca", 0.7309, 0.5013, 0.3716], ["B", 0.138, 0.4568, 0.8087], ["O", 0.1122, 0.6999, 0.2767], ["O", 0.1202, 0.3388, 0.7822], ["B", 0.6998, 0.7274, 0.3516], ["Ca", 0.922, 0.5713, 0.476], ["O", 0.0051, 0.586, 0.7712], ["Ca", 0.249, 0.7707, 0.3474], ["O", 0.8865, 0.6868, 0.8774], ["O", 0.7508, 0.1409, 0.4449], ["O", 0.6669, 0.8445, 0.6119], ["O", 0.4273, 0.8506, 0.5838], ["Ca", 0.8231, 0.2606, 0.5829], ["O", 0.1739, 0.213, 0.9107], ["O", 0.7217, 0.4794, 0.6483], ["Ca", 0.6187, 0.6664, 0.4648], ["O", 0.7618, 0.044, 0.5622], ["O", 0.4141, 0.7105, 0.3368], ["O", 0.9175, 0.195, 0.3283], ["Ca", 0.5123, 0.3299, 0.4655], ["B", 0.5782, 0.2836, 0.7761], ["Ca", 0.195, 0.4772, 0.4941], ["O", 0.7673, 0.4035, 0.295], ["O", 0.0732, 0.6561, 0.8721], ["O", 0.6751, 0.3792, 0.8928], ["Ca", 0.0716, 0.8719, 0.5937], ["Ca", 0.4576, 0.6673, 0.5868], ["O", 0.8552, 0.8301, 0.4661], ["Ca", 0.2135, 0.3698, 0.6339], ["O", 0.6619, 0.8237, 0.3362], ["B", 0.0117, 0.2661, 0.8179], ["B", 0.8919, 0.1783, 0.663], ["B", 0.8147, 0.842, 0.2281], ["B", 0.4293, 0.0999, 0.7182], ["O", 0.2449, 0.0275, 0.2585], ["Ca", 0.996, 0.2687, 0.4137], ["O", 0.5456, 0.1458, 0.4618], ["O", 0.7783, 0.9294, 0.2245], ["O", 0.3259, 0.0654, 0.7528], ["Ca", 0.9039, 0.142, 0.2484], ["O", 0.3317, 0.8147, 0.4287], ["B", 0.5418, 0.1912, 0.3682], ["Ca", 0.7357, 0.5627, 0.5712], ["O", 0.0474, 0.243, 0.4889], ["Ca", 0.8561, 0.0351, 0.4887], ["O", 0.9778, 0.5841, 0.3765], ["O", 0.8614, 0.4626, 0.5509], ["B", 0.7947, 0.7281, 0.8785], ["Ca", 0.879, 0.4813, 0.8421], ["O", 0.7024, 0.1476, 0.2705], ["B", 0.193, 0.3735, 0.2707], ["O", 0.6382, 0.8343, 0.5236], ["Ca", 0.2116, 0.7584, 0.8041], ["B", 0.9953, 0.533, 0.5653], ["O", 0.8556, 0.7206, 0.6397], ["Ca", 0.0651, 0.0389, 0.8588], ["O", 0.11, 0.8745, 0.8536], ["B", 0.1776, 0.1095, 0.6591], ["O", 0.0132, 0.0547, 0.3089], ["Ca", 0.774, 0.366, 0.7052], ["O", 0.0968, 0.5818, 0.5326], ["Ca", 0.6951, 0.0528, 0.3597], ["O", 0.9937, 0.2604, 0.6323], ["O", 0.4775, 0.2632, 0.3691], ["B", 0.2736, 0.3247, 0.8986], ["O", 0.2996, 0.9563, 0.561], ["B", 0.3495, 0.0228, 0.2454], ["B", 0.5338, 0.7807, 0.3579], ["O", 0.1972, 0.1265, 0.61], ["B", 0.0523, 0.8882, 0.7152], ["O", 0.3896, 0.6441, 0.45], ["B", 0.0336, 0.7477, 0.8697], ["O", 0.6004, 0.1523, 0.5825], ["Ca", 0.3481, 0.4999, 0.3741], ["O", 0.9044, 0.0439, 0.3878], ["O", 0.2503, 0.146, 0.4487], ["B", 0.4243, 0.4253, 0.546], ["O", 0.5414, 0.5466, 0.5388], ["O", 0.2156, 0.2137, 0.6906], ["O", 0.7044, 0.364, 0.7893], ["O", 0.8597, 0.7624, 0.2337], ["O", 0.5851, 0.8592, 0.7132], ["O", 0.2502, 0.5868, 0.6303], ["O", 0.6629, 0.629, 0.8847], ["O", 0.0879, 0.7898, 0.7262], ["B", 0.0516, 0.527, 0.3937], ["O", 0.7818, 0.1998, 0.6666], ["O", 0.2015, 0.7674, 0.6135], ["O", 0.4198, 0.045, 0.6751], ["O", 0.4625, 0.5168, 0.6483], ["Ca", 0.9854, 0.9065, 0.3998], ["O", 0.3487, 0.387, 0.4474], ["O", 0.7092, 0.5117, 0.4531], ["O", 0.4253, 0.3058, 0.5434], ["O", 0.4625, 0.2663, 0.8006], ["O", 0.947, 0.1362, 0.8234], ["O", 0.8361, 0.8643, 0.8731], ["O", 0.3692, 0.4327, 0.8813], ["B", 0.9241, 0.8406, 0.5092], ["O", 0.5466, 0.8367, 0.4053], ["Ca", 0.2558, 0.1562, 0.3293], ["O", 0.1901, 0.2595, 0.3867], ["O", 0.2472, 0.5721, 0.8077], ["O", 0.1695, 0.9269, 0.3621], ["B", 0.3132, 0.8594, 0.5852], ["Ca", 0.3581, 0.4193, 0.7985], ["B", 0.6607, 0.1814, 0.4357], ["B", 0.9865, 0.6585, 0.737], ["Ca", 0.1797, 0.1798, 0.5281], ["O", 0.4333, 0.8658, 0.7787], ["B", 0.8156, 0.6037, 0.6644], ["B", 0.5087, 0.8606, 0.7465], ["O", 0.5983, 0.6146, 0.374], ["O", 0.9225, 0.7309, 0.5302], ["O", 0.3051, 0.425, 0.5561], ["B", 0.6941, 0.9051, 0.5665], ["O", 0.49, 0.0597, 0.3561], ["O", 0.9965, 0.9651, 0.5309], ["O", 0.8656, 0.5996, 0.7116], ["O", 0.5104, 0.5189, 0.7382], ["Ca", 0.9909, 0.4777, 0.2991], ["O", 0.4515, 0.0163, 0.2336], ["O", 0.5551, 0.2119, 0.7323], ["O", 0.6779, 0.2534, 0.3903], ["Ca", 0.5462, 0.0063, 0.5238], ["O", 0.0921, 0.371, 0.2499], ["H", 0.6109, 0.0977, 0.2554], ["H", 0.7163, 0.2387, 0.2799], ["H", 0.7313, 0.4302, 0.2681], ["H", 0.1558, 0.7183, 0.2452], ["H", 0.7666, 0.8876, 0.8693], ["H", 0.5933, 0.6505, 0.8916], ["H", 0.6606, 0.4482, 0.9074], ["H", 0.6066, 0.3399, 0.8676]]}, "structure_after_r2scan": {"lattice_angstrom": [[11.424, 0.0, 0.0], [-5.712, 9.894, 0.0], [0.0, 0.0, 27.283]], "sites_fractional": [["W", 0.1547, 0.668, 0.0655], ["Se", 0.8225, 0.3355, 0.0046], ["Se", 0.8215, 0.3349, 0.1269], ["W", 0.3218, 0.0019, 0.0657], ["Se", 0.9886, 0.6681, 0.004], ["Se", 0.9887, 0.6687, 0.1269], ["W", 0.1546, 0.1676, 0.0661], ["Se", 0.8218, 0.8347, 0.0043], ["Se", 0.8219, 0.835, 0.1249], ["W", 0.3216, 0.5022, 0.066], ["Se", 0.9893, 0.169, 0.0045], ["Se", 0.9873, 0.1675, 0.1272], ["W", 0.4885, 0.8354, 0.0656], ["Se", 0.1551, 0.5014, 0.0043], ["Se", 0.1552, 0.5024, 0.1272], ["W", 0.4891, 0.3352, 0.0658], ["Se", 0.1556, 0.0024, 0.0043], ["Se", 0.1551, 0.0008, 0.1272], ["W", 0.6541, 0.6671, 0.0652], ["Se", 0.3215, 0.335, 0.0054], ["Se", 0.322, 0.3351, 0.1271], ["W", 0.8212, 0.0026, 0.0652], ["Se", 0.4876, 0.6681, 0.0043], ["Se", 0.489, 0.669, 0.1269], ["W", 0.6545, 0.1682, 0.0655], ["Se", 0.3215, 0.8351, 0.0043], ["Se", 0.3213, 0.8347, 0.1268], ["W", 0.822, 0.5025, 0.0656], ["Se", 0.488, 0.1684, 0.0042], ["Se", 0.4885, 0.1684, 0.1269], ["W", 0.9897, 0.8349, 0.0653], ["Se", 0.6549, 0.5009, 0.0041], ["Se", 0.6554, 0.5022, 0.127], ["W", 0.9891, 0.3353, 0.0659], ["Se", 0.6544, 0.002, 0.0041], ["Se", 0.6548, 0.0022, 0.1269], ["O", 0.1301, 0.9871, 0.679], ["Ca", 0.0127, 0.8342, 0.2975], ["Ca", 0.0751, 0.1517, 0.7363], ["O", 0.1092, 0.4865, 0.3663], ["B", 0.4079, 0.759, 0.434], ["B", 0.5121, 0.5302, 0.6877], ["O", 0.805, 0.7244, 0.3472], ["O", 0.0503, 0.3926, 0.8384], ["O", 0.9976, 0.9315, 0.7522], ["Ca", 0.2896, 0.9887, 0.4455], ["B", 0.2304, 0.2553, 0.4343], ["Ca", 0.6135, 0.0299, 0.6307], ["Ca", 0.7942, 0.8769, 0.6785], ["O", 0.2726, 0.1958, 0.7922], ["B", 0.1692, 0.6442, 0.6236], ["B", 0.9262, 0.0713, 0.3515], ["O", 0.927, 0.0959, 0.6759], ["O", 0.2657, 0.3567, 0.2987], ["B", 0.376, 0.1856, 0.7738], ["O", 0.0094, 0.48, 0.4428], ["Ca", 0.4286, 0.1527, 0.586], ["O", 0.0251, 0.5615, 0.6291], ["Ca", 0.7201, 0.4871, 0.3716], ["B", 0.1746, 0.4704, 0.811], ["O", 0.133, 0.7223, 0.2812], ["O", 0.1559, 0.3608, 0.779], ["B", 0.6791, 0.7082, 0.3521], ["Ca", 0.8871, 0.5485, 0.4893], ["O", 0.0547, 0.6074, 0.772], ["Ca", 0.2811, 0.8232, 0.3492], ["O", 0.9084, 0.6915, 0.8711], ["O", 0.7233, 0.1305, 0.4514], ["O", 0.68, 0.8097, 0.6044], ["O", 0.4336, 0.8547, 0.58], ["Ca", 0.8461, 0.2537, 0.5585], ["O", 0.1931, 0.1792, 0.9017], ["O", 0.72, 0.5134, 0.663], ["Ca", 0.6085, 0.6538, 0.4639], ["O", 0.7602, 0.0237, 0.564], ["O", 0.3984, 0.7037, 0.3406], ["O", 0.8911, 0.1641, 0.334], ["Ca", 0.4879, 0.3231, 0.4631], ["B", 0.6217, 0.291, 0.7639], ["Ca", 0.1761, 0.4765, 0.4957], ["O", 0.7669, 0.3934, 0.2938], ["O", 0.0898, 0.6513, 0.8752], ["O", 0.686, 0.3928, 0.8802], ["Ca", 0.071, 0.8745, 0.5974], ["Ca", 0.454, 0.6682, 0.5833], ["O", 0.8476, 0.8099, 0.4698], ["Ca", 0.2288, 0.3939, 0.6352], ["O", 0.646, 0.8078, 0.3368], ["B", 0.0427, 0.281, 0.8131], ["B", 0.9262, 0.188, 0.6436], ["B", 0.8099, 0.8396, 0.232], ["B", 0.4617, 0.1198, 0.7048], ["O", 0.2223, 0.0272, 0.2663], ["Ca", 0.9733, 0.2709, 0.4149], ["O", 0.5171, 0.1372, 0.4617], ["O", 0.7745, 0.9274, 0.2275], ["O", 0.3607, 0.0917, 0.7393], ["Ca", 0.8762, 0.1365, 0.254], ["O", 0.3381, 0.8249, 0.4349], ["B", 0.5138, 0.1717, 0.3701], ["Ca", 0.7202, 0.5901, 0.5867], ["O", 0.0085, 0.2427, 0.4941], ["Ca", 0.8453, 0.0184, 0.4844], ["O", 0.9613, 0.5787, 0.3727], ["O", 0.8365, 0.4621, 0.5723], ["B", 0.8264, 0.7434, 0.8774], ["Ca", 0.9021, 0.4847, 0.8361], ["O", 0.6784, 0.1354, 0.2764], ["B", 0.1691, 0.3575, 0.2773], ["O", 0.6336, 0.8275, 0.5187], ["Ca", 0.2475, 0.7628, 0.8111], ["B", 0.9724, 0.523, 0.581], ["O", 0.88, 0.7465, 0.6515], ["Ca", 0.0904, 0.0299, 0.8385], ["O", 0.1403, 0.8718, 0.8528], ["B", 0.1982, 0.117, 0.6559], ["O", 0.9921, 0.0234, 0.3234], ["Ca", 0.8117, 0.3849, 0.6864], ["O", 0.0572, 0.5372, 0.544], ["Ca", 0.6729, 0.0389, 0.3634], ["O", 0.0231, 0.252, 0.6082], ["O", 0.4569, 0.2502, 0.3721], ["B", 0.296, 0.291, 0.8922], ["O", 0.3027, 0.9442, 0.5444], ["B", 0.3252, 0.0214, 0.2515], ["B", 0.5208, 0.7673, 0.3602], ["O", 0.2088, 0.1084, 0.6068], ["B", 0.0786, 0.9108, 0.7218], ["O", 0.3757, 0.6388, 0.4534], ["B", 0.0562, 0.7464, 0.8689], ["O", 0.6152, 0.1549, 0.5673], ["Ca", 0.3217, 0.4894, 0.3768], ["O", 0.8796, 0.0273, 0.3988], ["O", 0.2218, 0.1418, 0.4555], ["B", 0.4134, 0.4255, 0.5443], ["O", 0.5347, 0.5424, 0.5376], ["O", 0.2418, 0.2331, 0.6815], ["O", 0.7489, 0.3642, 0.7769], ["O", 0.8546, 0.7597, 0.2371], ["O", 0.6086, 0.8967, 0.7037], ["O", 0.2563, 0.6033, 0.6338], ["O", 0.6916, 0.653, 0.8851], ["O", 0.1131, 0.8113, 0.7303], ["B", 0.0298, 0.5224, 0.3949], ["O", 0.8239, 0.2199, 0.6471], ["O", 0.2032, 0.7724, 0.6047], ["O", 0.4434, 0.0649, 0.661], ["O", 0.477, 0.5259, 0.6434], ["Ca", 0.9594, 0.8817, 0.4003], ["O", 0.3226, 0.3827, 0.451], ["O", 0.6923, 0.4951, 0.4525], ["O", 0.4036, 0.302, 0.5409], ["O", 0.509, 0.2826, 0.789], ["O", 0.9764, 0.1506, 0.8148], ["O", 0.878, 0.882, 0.8752], ["O", 0.3961, 0.4023, 0.8792], ["B", 0.9156, 0.8311, 0.5138], ["O", 0.5392, 0.826, 0.4076], ["Ca", 0.2335, 0.1411, 0.3401], ["O", 0.1602, 0.2506, 0.3925], ["O", 0.2886, 0.5812, 0.8159], ["O", 0.1598, 0.9222, 0.3734], ["B", 0.3165, 0.8575, 0.5754], ["Ca", 0.3964, 0.4377, 0.798], ["B", 0.6343, 0.1705, 0.4378], ["B", 0.0239, 0.6761, 0.7397], ["Ca", 0.1469, 0.1859, 0.5374], ["O", 0.4557, 0.8786, 0.7734], ["B", 0.8339, 0.6283, 0.6762], ["B", 0.5305, 0.8859, 0.7387], ["O", 0.576, 0.5983, 0.3753], ["O", 0.9112, 0.7251, 0.5391], ["O", 0.2998, 0.4355, 0.5565], ["B", 0.6962, 0.8855, 0.5629], ["O", 0.4632, 0.0424, 0.3554], ["O", 0.9874, 0.9595, 0.5323], ["O", 0.9003, 0.6093, 0.7161], ["O", 0.5319, 0.5413, 0.7332], ["Ca", 0.9981, 0.4991, 0.299], ["O", 0.424, 0.0106, 0.2384], ["O", 0.5932, 0.2183, 0.7197], ["O", 0.6533, 0.2313, 0.3905], ["Ca", 0.5474, 0.9917, 0.5144], ["O", 0.0692, 0.3554, 0.2557], ["H", 0.5874, 0.0904, 0.2613], ["H", 0.702, 0.2318, 0.2839], ["H", 0.7294, 0.4175, 0.2665], ["H", 0.1839, 0.7461, 0.251], ["H", 0.8142, 0.9135, 0.8763], ["H", 0.6334, 0.6883, 0.8934], ["H", 0.661, 0.4562, 0.8935], ["H", 0.6162, 0.3423, 0.8561]]}, "definitions": "The barrier for holes is the channel's valence edge less the insulator's, and that for electrons is the insulator's conduction edge less the channel's. By our own rule, the glass's valence edge passes over one filled level for every 20 anions, which in oxides usually puts it 0.2 to 0.7 eV under the highest, and with nitrogen can put it further. Its conduction edge passes over up to as many empty levels that are spread over fewer than ten atoms.", "run_times": ["r²SCAN and HSE06 on the channel in our DFT code, 2 runs (3 to 12 atoms): 24 to 45 s each on 16 vCPUs (AMD EPYC, Intel Xeon).", "melt, quench and vibrations of the glass with PET-MAD, 6 runs (126 atoms): 2,785 to 2,914 s each on 4 vCPUs (AMD EPYC).", "r²SCAN relaxation of the glass in our DFT code, 6 runs (126 atoms): 351 to 1,269 s each on 16 vCPUs (AMD EPYC).", "levels of the glass in our DFT code, once with HSE06 and twice with dielectric-dependent PBE0, 6 runs (126 atoms): 346 to 601 s each on 16 vCPUs (AMD EPYC, Intel Xeon).", "melt and quench of the film with PET-MAD, 16 runs (156 atoms): 1,121 to 3,226 s each on 4 vCPUs (AMD EPYC, Intel Xeon).", "relaxation of the sheet on the film with PET-MAD and D3, 16 runs (192 atoms): 488 to 885 s each on 4 vCPUs (AMD EPYC).", "r²SCAN+rVV10 relaxation of the stack in our DFT code, 16 runs (192 atoms): 88 to 141 s each on 16 vCPUs (AMD EPYC)."]}